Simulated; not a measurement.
{"material": "amorphous SiO₂/largely crystalline HfO₂ with an oxide layer of 50% Ca and 50% Mg, at 10.9×10¹⁴ cations/cm²", "family": "thinner and thicker dipole layers between amorphous silica and largely crystalline hafnia", "design": {"dopant": "Ca", "codopant": "Mg", "share": 50, "cations": 12}, "added_cations_1e14_per_cm2": {"Ca": 5.44, "Mg": 5.44}, "method": "Learned potentials made this structure. NEP89 quenched the two films, and PET-MAD relaxed them, and then, with every mass set to 25 u, melted the middle of the stack at 5000 K, held it at 3200 K for 4.5 ps, cooled it to 1400 K in 9 ps and then to 100 K, and relaxed it. r²SCAN at 500 eV (PAW, Γ point, dipole correction) then relaxed it for up to 12 steps, towards 0.12 eV/Å. Atoms tagged 0 stayed where the potentials put them, and those tagged 2 moved as one body. The undoped stacks' and crystalline oxides' values were calculated beforehand in the DFT code, with the same PAW files. A threshold shift is the vacuum step of a blank, which is the same stack with a layer of HfO₂, less this stack's. The blank's layer has as many cations as this one. What HSE06 adds to the blank is taken from a blank with eight. No cell was tested for whether bonds still join the silica to the hafnia.", "check_against_measurements": "At this dose the method failed its check. With La, Al and Y, mean shifts from the blank were 0.37 V off, where predicting no shift gives 0.29, though the three came out in the measured order. From the stack with no layer, which wasn't the check's zero, they were 0.20 V off. The measured values were interpolated or scaled from other doses, and the other elements and quantities are unchecked at this one. No measured shift was compared for Ca. Measured with Mg alone, in other stacks: −0.2 V (Ritzenthaler et al., ICICDT 2015) and −0.5 V (Sato et al., VLSI Symposium 2008), both at unknown doses.", "limits": "There is no silicon channel, gate metal or fixed charge, and the layer was put at the interface by hand. The potentials have no explicit long-range electrostatics. PET-MAD's energies favour large dipoles more than r²SCAN's do, so it probably exaggerates differences between layers. The slab's free faces can set its gap. The melt's height is fixed by an assumed volume for each oxide, which the added thickness mostly repeats.", "note": "This is one small glass. Its step scatters from glass to glass by 0.6 to 1.2 V, depending on the layer, so only the mean of many is a prediction. A state's shares are as the DFT code divides it among the atoms, and another division would give other shares.", "zero_of_the_shifts": "The blank only adds HfO₂ to HfO₂, which should shift nothing, yet its vacuum step lies 0.41 ± 0.05 V from that of the stack with no layer, for an unknown cause. So the zero of these shifts is unsure by about that much, and those from the blank were mostly more negative than the measured ones.", "threshold_shift_of_all_cells_V": {"mean": -1.0, "standard_error": 0.08, "cells": 127, "mean_from_the_stack_with_no_layer": -0.579}, "r2SCAN": {"vacuum_step_hafnia_less_silica_eV": -0.642, "slab_gap_eV": 4.249, "highest_filled_state_shares": {"O": 0.95, "Si": 0.04, "Hf": 0.0, "Mg": 0.01, "Ca": 0.0}, "lowest_empty_state_shares": {"O": 0.57, "Si": 0.04, "Hf": 0.28, "Mg": 0.04, "Ca": 0.07}, "threshold_shift_V": -0.795, "largest_force_left_eV_per_angstrom": 0.114, "dopants": {"Ca": {"effective_coordination_number": 5.21, "oxygen_bond_angstrom": 2.36, "share_of_its_oxygens_on_Si": 0.44, "share_of_its_oxygens_on_Hf": 0.84}, "Mg": {"effective_coordination_number": 3.83, "oxygen_bond_angstrom": 1.971, "share_of_its_oxygens_on_Si": 0.62, "share_of_its_oxygens_on_Hf": 0.43}}, "Si_O_Si_bridges": 38, "oxygens_on_one_Si": 20, "O_O_bonds": 0}, "structure_from_the_learned_potentials": {"cell_angstrom": [10.5, 10.5, 29.0], "elements": "O O O O Si O Si O O O O O Si O O Si Si Si O Si Si O O O Si O Si O O Si O O O Si O O O O O Si Si O O Si O O O O O Si Si O O O O O O Si Si O Si O O O Si Si O O Si O O Si O Hf Hf O O O O O O O O O O O O Hf O O Hf Hf O O O Hf Hf O O Hf O Hf Hf O Hf Hf Hf Hf O O Hf O Hf O O O O O O O O O O Hf O O O O Hf Hf Hf Hf O O O O Hf O Hf O O Hf O O O O Mg O O Ca Ca O Mg O Mg Ca O O O Mg Mg Mg O Ca O O Ca Ca", "tags": "010011110010000101000110111100010010000011101100100010111111000110101101212112222211122112221222111211121121112222121111211121222112122222212111111111111111111111111111", "positions_angstrom": [[7.958, 3.794, 7.553], [6.126, 8.55, 9.954], [5.118, 6.359, 5.253], [9.864, 5.05, 6.002], [2.902, 9.632, 9.495], [0.954, 2.902, 9.802], [4.445, 3.372, 10.171], [4.744, 1.77, 10.467], [9.252, 0.925, 7.704], [0.346, 1.408, 5.571], [5.935, 3.93, 9.567], [6.62, 9.999, 7.567], [1.799, 3.466, 8.515], [5.679, 4.941, 7.342], [5.818, 0.955, 5.394], [9.172, 8.146, 12.17], [1.825, 1.175, 6.249], [6.129, 8.728, 11.564], [1.164, 7.209, 6.46], [4.845, 2.131, 5.944], [5.746, 4.946, 5.709], [3.828, 1.27, 12.903], [5.863, 10.263, 12.055], [1.703, 10.051, 6.254], [0.947, 1.384, 10.493], [4.895, 7.827, 12.142], [8.449, 7.705, 16.467], [10.28, 4.227, 15.456], [5.318, 7.782, 7.582], [0.31, 5.913, 7.034], [3.46, 8.271, 5.908], [3.935, 3.975, 11.537], [8.858, 8.914, 8.733], [5.643, 9.071, 8.516], [2.97, 8.637, 10.756], [2.117, 8.838, 8.333], [7.311, 4.863, 5.244], [4.976, 3.59, 5.193], [1.847, 2.175, 7.537], [2.095, 8.552, 6.734], [8.908, 7.347, 9.208], [9.552, 9.676, 12.676], [7.64, 0.508, 9.92], [9.296, 1.217, 6.075], [10.001, 7.381, 13.354], [3.351, 3.647, 8.981], [4.357, 10.012, 8.834], [9.771, 6.56, 8.059], [7.57, 6.523, 9.274], [6.4, 3.652, 8.026], [5.002, 7.804, 5.982], [8.697, 2.614, 5.499], [9.583, 7.515, 10.733], [8.28, 0.032, 5.525], [10.12, 0.537, 10.111], [6.343, 2.25, 12.486], [4.11, 6.354, 9.986], [8.878, 0.046, 9.051], [5.144, 1.268, 11.965], [2.669, 6.649, 12.454], [6.719, 10.214, 5.93], [3.318, 1.574, 5.671], [5.481, 2.404, 7.455], [1.046, 1.713, 12.086], [3.05, 3.733, 15.333], [8.514, 4.124, 6.056], [2.207, 0.514, 9.954], [6.064, 8.851, 5.305], [8.947, 4.804, 16.172], [2.017, 3.334, 14.111], [1.253, 4.799, 7.766], [3.572, 7.158, 11.212], [6.238, 2.402, 21.984], [9.294, 9.504, 19.459], [7.702, 2.399, 23.376], [8.81, 6.344, 15.666], [10.048, 4.22, 20.108], [0.985, 5.902, 21.987], [0.985, 9.406, 21.983], [0.988, 2.405, 21.993], [8.96, 9.415, 21.786], [3.749, 7.656, 23.742], [5.728, 0.041, 17.257], [10.158, 7.647, 20.144], [0.175, 2.285, 17.884], [6.555, 4.147, 23.806], [3.712, 9.416, 21.787], [1.375, 0.848, 17.179], [5.036, 0.736, 20.16], [3.747, 4.154, 23.753], [5.125, 7.65, 22.277], [7.707, 5.899, 23.375], [4.616, 3.274, 15.123], [1.31, 7.654, 23.796], [8.963, 2.403, 21.794], [5.119, 0.652, 22.276], [9.091, 6.001, 19.598], [7.18, 9.255, 19.368], [8.583, 0.569, 18.403], [10.369, 0.655, 22.278], [2.748, 1.059, 18.675], [0.14, 9.165, 14.411], [4.556, 1.495, 16.387], [6.56, 7.65, 23.802], [5.929, 7.817, 18.613], [6.872, 2.764, 14.36], [7.707, 9.404, 23.372], [6.586, 0.816, 18.821], [10.253, 0.63, 20.243], [3.05, 0.362, 15.886], [2.457, 5.902, 23.372], [6.234, 9.401, 21.987], [2.456, 2.403, 23.381], [8.995, 4.154, 23.75], [4.381, 7.944, 15.11], [1.303, 0.652, 23.805], [4.678, 7.534, 20.184], [7.197, 6.276, 19.269], [1.884, 9.324, 13.568], [0.546, 0.676, 15.145], [8.994, 0.651, 23.751], [8.833, 8.973, 15.563], [5.129, 2.444, 18.082], [3.576, 5.749, 19.632], [6.552, 0.652, 23.802], [9.258, 7.716, 17.905], [3.745, 0.655, 23.749], [1.306, 4.156, 23.807], [10.372, 7.655, 22.274], [9.414, 2.324, 19.47], [3.38, 7.153, 16.581], [10.371, 4.151, 22.282], [4.693, 5.986, 17.905], [8.962, 5.905, 21.79], [8.999, 7.656, 23.743], [3.714, 5.9, 21.79], [2.456, 9.407, 23.371], [3.712, 2.407, 21.795], [5.119, 4.148, 22.281], [2.506, 4.018, 19.426], [6.236, 5.898, 21.991], [3.792, 2.488, 19.662], [4.132, 8.525, 17.832], [6.142, 1.149, 15.093], [2.617, 2.82, 16.62], [2.788, 5.294, 15.677], [0.72, 7.839, 17.689], [2.07, 6.587, 18.39], [7.498, 2.666, 19.198], [3.13, 9.515, 19.608], [8.454, 1.071, 11.876], [7.502, 8.186, 12.235], [2.681, 2.847, 12.359], [8.681, 2.34, 13.833], [3.387, 8.17, 13.516], [1.126, 4.327, 17.696], [7.533, 4.027, 15.919], [1.353, 7.739, 15.811], [6.863, 7.731, 16.765], [0.03, 2.51, 14.43], [5.753, 6.154, 9.095], [2.351, 0.606, 14.002], [0.686, 9.708, 18.161], [6.391, 4.366, 18.193], [9.233, 4.908, 17.788], [4.952, 4.223, 20.126], [1.086, 5.916, 14.066], [6.204, 9.334, 15.332]]}, "structure_after_r2SCAN": {"cell_angstrom": [10.5, 10.5, 29.0], "elements": "O O O O Si O Si O O O O O Si O O Si Si Si O Si Si O O O Si O Si O O Si O O O Si O O O O O Si Si O O Si O O O O O Si Si O O O O O O Si Si O Si O O O Si Si O O Si O O Si O Hf Hf O O O O O O O O O O O O Hf O O Hf Hf O O O Hf Hf O O Hf O Hf Hf O Hf Hf Hf Hf O O Hf O Hf O O O O O O O O O O Hf O O O O Hf Hf Hf Hf O O O O Hf O Hf O O Hf O O O O Mg O O Ca Ca O Mg O Mg Ca O O O Mg Mg Mg O Ca O O Ca Ca", "tags": "010011110010000101000110111100010010000011101100100010111111000110101101212112222211122112221222111211121121112222121111211121222112122222212111111111111111111111111111", "positions_angstrom": [[7.958, 3.794, 7.553], [6.145, 8.528, 9.933], [5.118, 6.359, 5.253], [9.864, 5.05, 6.002], [2.907, 9.63, 9.494], [0.952, 2.893, 9.792], [4.457, 3.359, 10.145], [4.748, 1.754, 10.41], [9.252, 0.925, 7.704], [0.346, 1.408, 5.571], [5.943, 3.934, 9.56], [6.62, 9.999, 7.567], [1.799, 3.466, 8.515], [5.679, 4.941, 7.342], [5.818, 0.955, 5.394], [9.196, 8.138, 12.149], [1.825, 1.175, 6.249], [6.143, 8.7, 11.543], [1.164, 7.209, 6.46], [4.845, 2.131, 5.944], [5.746, 4.946, 5.709], [3.847, 1.268, 12.846], [5.842, 10.229, 12.017], [1.703, 10.051, 6.254], [0.946, 1.369, 10.475], [4.922, 7.768, 12.096], [8.482, 7.683, 16.378], [10.313, 4.218, 15.368], [5.318, 7.782, 7.582], [0.31, 5.913, 7.034], [3.46, 8.271, 5.908], [3.97, 3.96, 11.516], [8.858, 8.914, 8.733], [5.643, 9.071, 8.516], [2.999, 8.631, 10.744], [2.117, 8.838, 8.333], [7.311, 4.863, 5.244], [4.976, 3.59, 5.193], [1.847, 2.175, 7.537], [2.095, 8.552, 6.734], [8.904, 7.343, 9.202], [9.577, 9.667, 12.63], [7.64, 0.507, 9.908], [9.296, 1.217, 6.075], [10.038, 7.361, 13.305], [3.354, 3.648, 8.966], [4.357, 10.012, 8.834], [9.771, 6.56, 8.059], [7.569, 6.513, 9.267], [6.4, 3.652, 8.026], [5.002, 7.804, 5.982], [8.697, 2.614, 5.499], [9.59, 7.504, 10.71], [8.28, 0.032, 5.525], [10.127, 0.521, 10.082], [6.368, 2.23, 12.396], [4.093, 6.336, 9.936], [8.876, 0.04, 9.043], [5.16, 1.25, 11.908], [2.68, 6.628, 12.416], [6.719, 10.214, 5.93], [3.318, 1.574, 5.671], [5.481, 2.404, 7.455], [1.047, 1.698, 12.062], [3.1, 3.729, 15.262], [8.514, 4.124, 6.056], [2.21, 0.51, 9.932], [6.064, 8.851, 5.305], [8.978, 4.785, 16.085], [2.049, 3.336, 14.056], [1.253, 4.799, 7.766], [3.582, 7.134, 11.178], [6.265, 2.368, 21.885], [9.33, 9.473, 19.366], [7.73, 2.366, 23.278], [8.828, 6.321, 15.574], [10.087, 4.187, 20.005], [1.012, 5.868, 21.888], [1.013, 9.373, 21.885], [1.015, 2.371, 21.894], [8.988, 9.381, 21.687], [3.776, 7.622, 23.644], [5.782, 0.023, 17.136], [10.201, 7.614, 20.045], [0.227, 2.258, 17.794], [6.582, 4.114, 23.707], [3.739, 9.382, 21.688], [1.42, 0.819, 17.108], [5.084, 0.707, 20.056], [3.775, 4.12, 23.654], [5.152, 7.616, 22.178], [7.735, 5.865, 23.276], [4.666, 3.278, 15.035], [1.338, 7.621, 23.697], [8.991, 2.369, 21.695], [5.146, 0.618, 22.177], [9.131, 5.969, 19.51], [7.214, 9.235, 19.27], [8.634, 0.533, 18.301], [10.396, 0.621, 22.18], [2.793, 1.036, 18.589], [0.19, 9.153, 14.362], [4.601, 1.476, 16.287], [6.588, 7.616, 23.703], [5.985, 7.784, 18.53], [6.881, 2.774, 14.266], [7.735, 9.37, 23.274], [6.63, 0.788, 18.708], [10.288, 0.595, 20.143], [3.097, 0.33, 15.806], [2.485, 5.868, 23.274], [6.262, 9.368, 21.888], [2.483, 2.37, 23.282], [9.022, 4.12, 23.651], [4.436, 7.922, 15.036], [1.331, 0.618, 23.706], [4.721, 7.501, 20.088], [7.244, 6.242, 19.162], [1.917, 9.325, 13.492], [0.569, 0.652, 15.086], [9.022, 0.618, 23.652], [8.87, 8.955, 15.479], [5.173, 2.413, 17.981], [3.628, 5.712, 19.538], [6.579, 0.618, 23.703], [9.299, 7.686, 17.804], [3.773, 0.621, 23.65], [1.334, 4.122, 23.709], [10.4, 7.621, 22.175], [9.452, 2.287, 19.37], [3.437, 7.141, 16.512], [10.399, 4.118, 22.183], [4.744, 5.968, 17.811], [8.989, 5.871, 21.691], [9.027, 7.622, 23.644], [3.742, 5.866, 21.691], [2.484, 9.373, 23.272], [3.74, 2.373, 21.696], [5.147, 4.115, 22.182], [2.56, 3.988, 19.321], [6.263, 5.864, 21.892], [3.843, 2.458, 19.564], [4.194, 8.509, 17.75], [6.19, 1.139, 14.978], [2.673, 2.795, 16.532], [2.829, 5.286, 15.613], [0.761, 7.802, 17.606], [2.128, 6.568, 18.3], [7.538, 2.633, 19.096], [3.18, 9.481, 19.515], [8.496, 1.067, 11.856], [7.521, 8.18, 12.22], [2.69, 2.842, 12.309], [8.696, 2.361, 13.75], [3.401, 8.15, 13.477], [1.169, 4.299, 17.612], [7.566, 4.003, 15.844], [1.392, 7.73, 15.719], [6.896, 7.725, 16.672], [0.034, 2.485, 14.392], [5.75, 6.164, 9.07], [2.374, 0.602, 13.948], [0.743, 9.672, 18.07], [6.437, 4.335, 18.082], [9.279, 4.88, 17.694], [5.0, 4.193, 20.021], [1.107, 5.877, 14.027], [6.262, 9.328, 15.226]]}, "run_times": ["melt and quench of 2 cells with the learned potential PET-MAD, 64 runs (168 atoms): 3,122 to 6,261 s each on 4 vCPUs (AMD EPYC, Intel Xeon).", "r²SCAN relaxation, 127 runs (168 atoms): 114 to 1,164 s each on 16 vCPUs (AMD EPYC, Intel Xeon).", "HSE06 single point, 4 runs (168 atoms): 612 to 856 s each on 16 vCPUs (AMD EPYC, Intel Xeon)."]}